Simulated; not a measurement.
{"formula": "CaZn2N2", "space_group": "P-3m1", "property": "the band gap in LAK, TASK, mTASK or HLE17, semilocal stand-ins for a hybrid", "method": {"name": "a meta-GGA made for gaps, starting from the crystal as relaxed in r²SCAN", "program": "VASP 6.6.1", "settings": {"functional": "mTASK"}, "run_in": "mTASK", "in_general": "Each meta-GGA is self-consistent on the ground state's structure and magnetic order, without spin–orbit coupling. Against measured gaps, our mean signed errors for s–p semiconductors and for insulators over 4.5 eV were: TASK +0.1 and −0.5 eV, mTASK +0.4 and +0.5, LAK −0.2 and −2.4, HLE17 −0.3 and −1.7, and r²SCAN −0.6 and −2.5. All were low for oxides with empty d shells, and TASK averaged −0.7 in oxides and fluorides. VASP gives the levels, and our own scripts find the band edges. Any check in GPAW calls Libxc through a wrapper of our own for LAK and HLE17, and makes some of its PAW files afresh."}, "values": {"band_gap_in_mTASK_in_eV": 1.6, "excess_of_the_least_direct_gap_over_the_band_gap_in_mTASK_in_eV": 0}, "structure": {"cell": {"a": 3.44, "c": 5.977}, "sites": [["Ca", "1a", 0, 0, 0], ["Zn", "2d", "1/3", "2/3", 0.3617], ["N", "2d", "1/3", "2/3", 0.7387]], "relaxed_in": "r²SCAN", "starting_structure": "a calculated one from the Materials Project"}, "notes_on_the_results": {"notes": ["Band gap in mTASK, by VASP, on the structure that r²SCAN gave: 1.60 eV, direct, at Γ.", "Band gap in r²SCAN itself, by our DFT code in the ground state: 1.13 eV, direct, at Γ."]}, "run_times": {"this_calculation": ["VASP, mTASK ground state and band-edge search (5 atoms, 196 k-points): 88 s on 16 vCPUs (AMD EPYC)."]}}